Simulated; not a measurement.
{"formula": "Eu2(HPO3)3", "space_group": "P-1", "property": "Mössbauer parameters", "of": {"nucleus": "151Eu"}, "method": {"name": "r²SCAN", "program": "dft", "known_error": "In our tests its isomer shifts missed 26 measured ones by 1.3 mm/s on average, of a range of 14."}, "notes": ["The parameters are for atoms at rest. Velocities are for the γ ray of 21.54 keV. The coupling is eQVzz, for the ground level's tabulated quadrupole moment Q of +903 mb (Stone, IAEA, INDC(NDS)-0833, 2021). A site's number counts its element's sites in the structure's order.", "The isomer shift is against EuF₃, from the density at the nucleus by a straight line that is fitted to the measured shifts of 26 sites. It spreads the shifts of Eu(II) about half as widely again as they are measured. For Eu(III) it has held only in oxides and a fluoride. Beside Cl and Br, r²SCAN left that ion partly divalent, and its shift 4 mm/s too low. We haven't compared this nucleus's calculated couplings with measured ones.", "Spin–orbit coupling is left out, which can move the gradients at and beside Eu. In our tests it moved some heavy elements' by next to nothing, and Bi's in Bi₂Se₃ by over half.", "The gradients are those of the magnetic state, whose order, uneven filling of the orbitals or slight distortion can give a site a gradient or an asymmetry that the structure's symmetry forbids.", "The line was fitted to shifts from −13.6 to +0.8 mm/s, so one outside that range may be further off.", "The remaining notes are on the crystal's structure and ground state.", "r²SCAN puts Eu's filled 4f levels too high, which narrows the gap of a compound of divalent Eu or closes it, and its volume can be 5% too small. It also binds trivalent Eu too weakly, by about 0.6 eV for each Eu atom beyond its usual error, in our test against measurement.", "Beside the open 4f shell of trivalent Ce, Eu or Yb, the gap in r²SCAN usually opens at the 4f levels, and was 4 to 8 times too narrow in our tests on five oxides.", "r²SCAN can choose the wrong magnetic order, or give one to a crystal that really has none."], "caution": "The crystal's structure or ground state is in some doubt; see the notes after the results.", "structure": {"cell": {"a": 7.089, "b": 8.22, "c": 9.294, "alpha": 71.44, "beta": 69.19, "gamma": 64.7}, "sites": [["Eu", "2i", 0.1673, 0.2697, 0.4059], ["Eu", "2i", 0.2226, 0.7456, 0.8123], ["H", "2i", 0.2332, 0.2401, 0.7994], ["H", "2i", 0.4334, 0.126, 0.9941], ["H", "2i", 0.4604, 0.6635, 0.3455], ["P", "2i", 0.0545, 0.231, 0.7752], ["P", "2i", 0.33, 0.2934, 0.044], ["P", "2i", 0.3693, 0.7829, 0.4504], ["O", "2i", 0.0238, 0.5983, 0.3491], ["O", "2i", 0.1012, 0.3048, 0.1439], ["O", "2i", 0.139, 0.0657, 0.6959], ["O", "2i", 0.1063, 0.7842, 0.0672], ["O", "2i", 0.1657, 0.747, 0.5658], ["O", "2i", 0.3396, 0.4397, 0.8969], ["O", "2i", 0.3229, 0.9767, 0.3572], ["O", "2i", 0.4448, 0.2893, 0.1582], ["O", "2i", 0.4777, 0.2699, 0.4459]], "relaxed_in": "r²SCAN", "starting_structure": "a calculated one from the Materials Project"}, "values": {"sites": {"Eu1": {"isomer_shift_mm_per_s": 1.2, "quadrupole_coupling_mm_per_s": null}, "Eu2": {"isomer_shift_mm_per_s": 1.5, "quadrupole_coupling_mm_per_s": null}}, "mean_isomer_shift_mm_per_s": 1.4}, "ground_state": {"method": "r²SCAN", "program": "dft", "energy_above_hull_meV_per_atom": 61, "magnetic_order": "ferromagnetic", "kind_of_order_is_decided_in_this_method": false}, "notes_on_the_results": {"notes": ["At Eu1 the calculation gives a quadrupole coupling eQVzz of +15.01 mm/s, from Vzz = +11.9 at 78° to its shortest bond (to O) and η = 0.11, with Vzz in 10²¹ V/m².", "At Eu2 the calculation gives a quadrupole coupling eQVzz of +10.76 mm/s, from Vzz = +8.56 at 43° to its shortest bond (to O) and η = 0.55, with Vzz in 10²¹ V/m².", "No quadrupole coupling is given as a value, since the f shell isn't half full, and this calculation can't be relied on for which of its orbitals are filled.", "No hyperfine field is given, since in our tests at Eu and Gd its contact part was 3 to 8 times the whole measured field.", "The remaining notes are on the crystal's structure and ground state.", "Its Eu has a moment of about 6 μB, which marks it as trivalent, or nearly so. The real trivalent ion has no moment in its ground state, since its orbital moment, which is left out here, cancels its spin. r²SCAN also puts its one empty majority-spin 4f level at or just above the Fermi level, which closes any real gap or makes it far too narrow.", "The magnetic order is undecided, since the lowest states are too close to rank with confidence."]}, "run_times": {"this_property": ["r²SCAN single point with electric field gradients (34 atoms, 96 k-points, spin-polarised): 2.8 min on 16 vCPUs (Intel Xeon)."]}}